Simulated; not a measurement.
{"formula": "BaGaSnH", "space_group": "P3m1", "property": "point defect", "of": {"defect": "Si on Ga's site"}, "method": {"name": "DD-RSH-CAM supercell at one k-point, with the atoms held where r²SCAN left them after a search in PBEsol, and corrected for its size", "program": "VASP 6.6.1, with our DFT code for the band gap and the permittivities, and pydefect 0.10.1 for the correction", "known_error": "Seventeen donors' levels were 0.19 eV from measured ones on average, but the six deeper than 0.1 eV were 0.4 off and the worst 1.7."}, "notes": ["Only the nearest neighbours are listed, so longer bonds may be left out.", "A shallow level's depth isn't the hybrid's own, since the model takes its mass and permittivity from the study in r²SCAN.", "The remaining notes are on the crystal's structure and ground state.", "With spin–orbit coupling a gap in r²SCAN is usually too narrow, so it needn't be nearer the real one than the gap without."], "values": {"host_band_gap_eV": 0.82, "stable_charges": [1, 0], "transition_levels": [{"charges": "+1/0", "above_valence_band_eV": 0.82, "below_conduction_band_eV": 0.0, "kind": "shallow donor"}]}, "structure": {"cell": {"a": 4.561, "c": 5.387}, "sites": [["Ba", "1a", 0, 0, 0], ["Ga", "1b", "1/3", "2/3", 0.4172], ["Sn", "1c", "2/3", "1/3", 0.5419], ["H", "1b", "1/3", "2/3", 0.0985]], "relaxed_in": "r²SCAN", "starting_structure": "a calculated one from the Materials Project"}, "ground_state": {"method": "r²SCAN", "program": "our DFT code", "energy_above_hull_meV_per_atom": 0, "magnetic_order": "none"}, "notes_on_the_results": {"notes": ["Charges from +1 to −1 were calculated, in a supercell of 48 atoms whose images lie 10.6 Å apart. There, at one mean-value k-point, away from Γ, VASP relaxed eleven defect structures with PBEsol, and then, with r²SCAN, the best at each charge that the defect held. A relaxation stops, often at its first step in the second functional, once it is predicted to gain under 4 meV more in the first or 8 meV in the second, and that gain is counted. One that runs out of steps may have up to 50 meV left. The size correction (after Kumagai and Oba) uses a static permittivity of 16 to 22 by axis. Across a direct gap of only 0.55 eV that permittivity may be too large, and so the correction too small.", "VASP then ran DD-RSH-CAM on three of the defect's structures and on the perfect cell, with the atoms held. Those are the states that were stable in r²SCAN or might become so, and the hybrid hasn't tested any other charge. The valence-band top is the perfect cell's highest level, moved by r²SCAN's step from its k-point to the true top, and the gap of 0.8 eV is DD-RSH-CAM's by our DFT code. These values leave out spin–orbit coupling, which narrows the ground state's gap by 0.13 eV. DD-RSH-CAM's share of exact exchange falls from 100% at short range to 6% at long range, which is the inverse of the crystal's electronic permittivity, and is half way between at 0.4 Å.", "As the Fermi level rises through the gap, the defect's charge goes from +1 to 0. (+1/0) is shallow: no deeper state of its electron was found, and a hydrogen-like model with a calculated band mass of 0.074 free-electron masses binds it by under 0.01 eV. No negative state was found to be stable in the gap (though the crossing (+1/−1) lies only 0.06 eV inside the conduction band).", "Counting from the valence-band top, the study from r²SCAN's energies, in HSE06's gap of 0.8 eV, has (+1/0) shallow, under 0.01 eV from the conduction-band bottom by a hydrogen-like model.", "At a charge of +1, it has 1 H at 1.56 Å, where Ga had 1 H at 1.72 Å.", "In DD-RSH-CAM some of the charge is in a band at a charge of 0, so that state is left out.", "These further numbers aren't settled. A state at a charge of 0 isn't counted, since some of the charge is in a band. If it is counted, then by DD-RSH-CAM's own states, at +1, 0 and −1, (+1/0) lies 0.11 eV inside the conduction band. The energy of so spread an electron depends on the cell. At its one k-point, the perfect crystal's lowest empty level lies 0.44 eV above the conduction-band bottom, and the electron gains up to 0.12 eV by exchange with itself.", "The remaining notes are on the crystal's structure and ground state.", "At its size, the gap in r²SCAN is typically 20 to 40% too narrow, by our tests, and can be under half the real one."]}, "run_times": {"this_property": ["Our DFT code, r²SCAN DFPT permittivity and Born charges with their ground state (4 atoms, 448 k-points, 1,183-point k-mesh for the density and further k-points of its own for the field's response): 24 s on 16 vCPUs (AMD EPYC).", "Our DFT code, RPA@r²SCAN dielectric matrix at one q-point with its ground state (4 atoms, 9 k-points, 871 empty bands, 150 eV screening cutoff): 53 s on 4 vCPUs (Intel Xeon).", "Our DFT code, DD-RSH-CAM single point (4 atoms, 144 k-points): 34 s on 16 vCPUs (Intel Xeon).", "Our DFT code, r²SCAN single point (4 atoms, 5×5×5 k-mesh): 6 s on 4 vCPUs (Intel Xeon).", "Our DFT code, HSE06 single point (4 atoms, 144 k-points): 18 s on 16 vCPUs (Intel Xeon).", "Our DFT code, r²SCAN single point with band energies (4 atoms, 243 k-points, bands at 4 k-points): 8 s on 4 vCPUs (Intel Xeon).", "Our DFT code, r²SCAN DFPT Γ-point phonons, permittivity and Born charges with their ground state (4 atoms, 448 k-points, 1,183-point k-mesh for the density and further k-points of its own for the field's response): 34 s on 16 vCPUs (AMD EPYC).", "pydefect, finite-size charge corrections, 12 runs: 2 to 3 s each on 4 vCPUs, summing to 27 s.", "Its runs, timed or not, include those on the perfect crystal, and the semilocal search for the defect's structures."]}}